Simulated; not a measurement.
{"formula": "C30H8F10N4", "space_group": "P-1", "property": "orbital make-up of the electronic states", "method": {"name": "r²SCAN+rVV10, with Löwdin's projections of the states", "program": "our DFT code", "known_error": "In our tests on 61 crystals, our DFT code and VASP agreed within 0.05 eV on a centre and 1 point on a share nine times in ten, but another choice of orbitals often changes a share by 10 to 60% of itself, and typically moves a centre by 0.1 eV, or by 0.3 for an early metal's d and 0.7 for a metal's p."}, "notes": ["Our DFT code projects the states on free atoms' orbitals, made orthogonal by Löwdin's method, and our own script averages over energy, so counts and shares are approximate.", "A shell's centre is the mean energy of the middle 80% of its filled states, over all its element's atoms, and its marks are the means around their 10% and 90% points. Its count includes its share of the bonds, so a formally empty shell has one too.", "Energies are from the valence-band top, and states are counted down to −12 eV. A shell may have gaps between its marks, so its centre is a mean and needn't be a level. Weight in a distant band can pull a mark far out, and the centre too.", "The shares of the highest filled and the lowest empty state are means over any states that are degenerate with them. Those within 0.3 eV can differ, since a flatter band nearby can outweigh that state.", "The rest of the states lies in shells that aren't named, such as most elements' outer s, or in no orbital, as between the atoms."], "caution": "Some of these results are doubtful; see the notes after them.", "values": {"filled_shells": {"C 2p": {"electrons_per_atom": 2.4, "centre_eV": -6.14, "lower_mark_eV": -10.5, "upper_mark_eV": -1.7}, "H 1s": {"electrons_per_atom": 0.7, "centre_eV": -7.08, "lower_mark_eV": -10.7, "upper_mark_eV": -4.7}, "N 2p": {"electrons_per_atom": 3.3, "centre_eV": -5.24, "lower_mark_eV": -10.3, "upper_mark_eV": -1.5}, "F 2p": {"electrons_per_atom": 5.0, "centre_eV": -7.72, "lower_mark_eV": -10.5, "upper_mark_eV": -5.0}}, "shares_within_0.3_eV_of_the_valence_band_top_percent": {"C 2p": 90, "N 2p": 9, "the rest": 1}, "shares_within_0.3_eV_of_the_conduction_band_bottom_percent": {"C 2p": 85, "N 2p": 12, "the rest": 3}, "shares_of_the_highest_filled_state_percent": {"C 2p": 90, "N 2p": 9, "the rest": 1}, "shares_of_the_lowest_empty_state_percent": {"C 2p": 88, "N 2p": 8, "F 2p": 1, "the rest": 3}}, "structure": {"cell": {"a": 5.834, "b": 7.285, "c": 13.109, "alpha": 86.86, "beta": 85.4, "gamma": 73.1}, "sites": [["C", "2i", 0.006, 0.0588, 0.1442], ["C", "2i", 0.0681, 0.9845, 0.043], ["C", "2i", 0.2119, 0.9841, 0.2011], ["C", "2i", 0.2116, 0.6029, 0.6679], ["C", "2i", 0.2081, 0.8141, 0.8154], ["C", "2i", 0.2189, 0.4403, 0.0941], ["C", "2i", 0.2196, 0.7763, 0.7044], ["C", "2i", 0.225, 0.5714, 0.5639], ["C", "2i", 0.2477, 0.7151, 0.4936], ["C", "2i", 0.245, 0.9171, 0.6318], ["C", "2i", 0.2595, 0.8886, 0.5276], ["C", "2i", 0.3685, 0.4028, 0.1727], ["C", "2i", 0.3886, 0.8713, 0.1398], ["C", "2i", 0.4109, 0.7268, 0.8664], ["C", "2i", 0.4562, 0.7545, 0.9705], ["H", "2i", 0.036, 0.5319, 0.0928], ["H", "2i", 0.2277, 0.0148, 0.2792], ["H", "2i", 0.3305, 0.4592, 0.2486], ["H", "2i", 0.4304, 0.2111, 0.847], ["N", "2i", 0.3053, 0.8685, 0.0442], ["N", "2i", 0.3251, 0.3426, 0.0068], ["F", "2i", 0.1914, 0.4603, 0.7327], ["F", "2i", 0.2194, 0.403, 0.531], ["F", "2i", 0.2615, 0.686, 0.3937], ["F", "2i", 0.2587, 0.0849, 0.6625], ["F", "2i", 0.2845, 0.0262, 0.4597]], "relaxed_in": "r²SCAN+rVV10", "starting_structure": "a measured one from the Crystallography Open Database"}, "ground_state": {"method": "r²SCAN+rVV10", "program": "our DFT code", "energy_above_hull_meV_per_atom": 362, "magnetic_order": "none"}, "notes_on_the_results": {"notes": ["What a shell has below the lowest energy that is counted, as in the 2s bands of N, O and F, is left out, so its count can be short. That limit may run through a band here, so the marks and centres of C 2p, H 1s, N 2p and F 2p may depend on it.", "The remaining notes are on the crystal's structure and ground state.", "In our tests on crystals of molecules, so narrow a gap in r²SCAN+rVV10 was typically 25 to 40% narrower than HSE06's, which may itself be too narrow."]}, "run_times": {"this_property": ["Our DFT code, r²SCAN+rVV10 single point with density of states (52 atoms, 60 k-points, 400-point k-mesh for the density of states): 2.2 min on 16 vCPUs (AMD EPYC)."]}}